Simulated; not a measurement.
{"formula": "GeSi", "crystal": "ordered SiGe", "space_group": "F-43m", "property": "how much a point defect lowers the lattice thermal conductivity", "of": {"defect": "V on Si's site", "site": "4c (0.25, 0.25, 0.25)", "charge": -1, "unpaired_electrons": 2, "guest's_distance_from_that_site_in_r²SCAN_Å": 0.0, "masses_amu": {"V": 50.9, "Si": 28.1}, "1e20_per_cm3_as_percent_of_the_atoms": 0.21}, "series": ["Defects on Si's site in ordered SiGe, at a charge of −1, as scatterers of heat", "V on Si's site in ordered SiGe, at each charge, as a scatterer of heat", "V on Si's site in different crystals, at a charge of −1, as a scatterer of heat"], "method": {"programs": "VASP 6.6.1 for the forces, phono3py 4.13 for three-phonon scattering and the Boltzmann equation, FourPhonon 1.3 for four-phonon scattering, and our own scripts for the sum over the three lowest branches, isotope scattering (by Tamura's formula), relaxations, force constants and T-matrix", "steps": ["The defect's spin and starting structure were taken from a separate search of ours in VASP, among several structures. By that search's energies in r²SCAN, set against HSE06's band edges, this is its stable charge for Fermi levels from 0.11 to 1.09 eV above the valence-band top, in a gap of 1.09 eV.", "It was relaxed in r²SCAN in supercells of 64 and 216 sites, and from r²SCAN's structure in HSE06 and in PBEsol in 64, each at that method's own lattice constants, in a uniform background charge, with its spin held. Since one k-point can distort a defect in the small supercell, r²SCAN relaxed it there with 4 symmetric ones, and the force that one alone then leaves was taken out of the other two methods' relaxations. Its distances and stretching constants are given for the large supercell in r²SCAN, and for the small one in the other two. ", "In each of those, force constants were calculated for the guest and its first neighbours, and for any far-moved or spin-bearing atoms and their neighbours, by moves of ±0.02 Å, with symmetry used for equivalent atoms. In r²SCAN's small supercell that was done for the nearest 17 atoms, out to about the second neighbours, and every method takes the outer ones' part from there. HSE06 and PBEsol take the change from the small supercell to the large one from r²SCAN. Further out, to about 11 Å, the change in the force constants comes from the defect's strain and the pure crystal's third-order constants.", "Each phonon's rate of scattering is the T-matrix's, which holds to all orders for one defect in an endless crystal (after Mingo and others, 2010). It's averaged over the defect's orientations, multiplied by the concentration, and added to the phonon's other rates. A rate that is given for a frequency is a weighted mean over the phonons within about 12% of it, each scaled to it as the fourth power (or within about 20% and as the square, for the pure crystal's). So near a sharp resonance it can be far from the rate at that very frequency. Mass and bonds interfere, so their separate parts don't add up to the whole. A resonance here is a frequency at which one scattering channel's phase shift rises through an odd multiple of π/2, where that channel scatters as strongly as it can. It may be sharp or very broad, and is counted only if the shift goes on by at least 0.1π before it falls back. The shifts are found with the crystal's spectrum smoothed over about 0.2% of its highest frequency, so a resonance that needs a sharper feature of that spectrum, such as a flat band's edge, isn't counted. In 200 tests on coarser grids of frequencies and wavevectors, 96% gave the same result within 3%. In the others the lowest resonance moved by up to 60%, or was found on only one grid.", "The pure crystal was relaxed in each method, at 0 K and with no thermal expansion. HSE06's was relaxed in r²SCAN with the hybrid's change in the forces and stress added, as found in a supercell of 64 atoms.", "Its harmonic force constants come from moving each atom by ±0.02 Å, in r²SCAN in a supercell of 216 atoms. HSE06's and PBEsol's are those, plus the method's own difference from r²SCAN in 64 atoms. Each supercell has one k-point, away from Γ, and a cutoff of 420 eV. The host's Ge has its d shell in the PAW core. The dipoles' long-range part has VASP's Born charges in PBEsol, and the electronic permittivity in r²SCAN from our DFT code.", "Its third- and fourth-order constants were fitted to the forces in small, randomly shaken supercells, in r²SCAN and in PBEsol. HSE06 has no fit of its own. It takes r²SCAN's, with the third order multiplied by 1.01, the ratio of the two methods' cubic forces in one shaken supercell.", "The conductivity is the lattice's alone, with three-phonon, four-phonon and natural isotope scattering, and is a mean over directions unless one is named. Relaxation times were summed over a mesh of 29,791 wavevectors, except in the three lowest branches, which our own script summed over 6,000 distinct ones that crowd towards Γ. There the three- and four-phonon rates are interpolated, with the three-phonon ones near Γ calculated on meshes two and four times as fine. For longer waves than were calculated, both are taken to fall as the square of the frequency. What the full solution of the Boltzmann equation adds to the relaxation times' result was taken from a mesh of 9,261 wavevectors, and the tunnelling between branches was added."], "known_error": "This method missed our pass mark against measurements at 300 K. For 11 impurities that give few free carriers, r²SCAN's added thermal resistivity is typically off by a factor of 1.6, either way, where the mark was 1.5. The worst three are off by 2.5 to 3, and the conductivity itself typically by 22%. Of 21 pairs of their samples that differ clearly, 15 are in the right order. A twelfth impurity gave no result. It's much worse for dopants that give free carriers. For five in Si, 3C-SiC and GaN, the measured added resistivity is typically four times r²SCAN's, and can be far more, probably because the carriers' own scattering is left out. So these values aren't those of a crystal with that many free carriers. The change in the force constants is cut off beyond the nearest atoms, in every method alike. Against r²SCAN's own forces for a frozen sound wave, on ten dopants, that put the bonds' part of the scattering off by about 10% in the middle of the acoustic band, and by a typical factor of 1.5 (2.7 at worst) at the lowest frequencies tested, either way. Against published calculations of 12 defects, r²SCAN's added resistivity is within 40% for nine. For three shallow dopants it's about two to four times smaller than theirs, which we haven't explained."}, "results": {"r²SCAN": {"mean_conductivity_at_300_K_without_free_carriers_W_per_m_K": {"pure": 128, "1e17 per cm³": 127, "1e18 per cm³": 124, "1e19 per cm³": 100, "1e20 per cm³": 53.0, "1e21 per cm³": 21.4}, "defects_per_cm3_that_lower_it_by": {"a tenth": 3.5e+18, "half": 5.8e+19}, "with_1e20_defects_per_cm3": {"fall_at_300_K_percent": 59, "added_thermal_resistivity_at_300_K_m_K_per_kW": 11, "conductivity_at_300_K_with_part_of_the_scattering_W_per_m_K": {"the change of mass alone": 114, "the change of the bonds alone": 55.2}, "other_conductivities_W_per_m_K": {"at 200 K": {"pure": 194, "with_defects": 75.2}, "at 400 K": {"pure": 95.0, "with_defects": 42.6}, "at 600 K": {"pure": 61.1, "with_defects": 31.6}, "with boundaries that limit free paths to 20 nm, at 300 K": {"pure": 10.5, "with_defects": 7.57}, "with boundaries that limit free paths to 100 nm, at 300 K": {"pure": 29.5, "with_defects": 15.4}, "with boundaries that limit free paths to 1000 nm, at 300 K": {"pure": 73.1, "with_defects": 28.8}}, "below_which_half_of_the_heat_is_carried_by_relaxation_times_at_300_K": {"frequency_THz": {"pure": 2.1}, "free_path_nm": {"pure": 780}}, "mean_scattering_rates_of_phonons_at_300_K_per_ns": {"0.5 THz": {"by_the_defects": 0.026, "by_their_mass_alone": 0.00097, "by_their_bonds_alone": 0.025, "in_the_pure_crystal": 0.74}, "1 THz": {"by_the_defects": 0.46, "by_their_mass_alone": 0.017, "by_their_bonds_alone": 0.44, "in_the_pure_crystal": 1.9}, "1.5 THz": {"by_the_defects": 3.1, "by_their_mass_alone": 0.1, "by_their_bonds_alone": 2.9, "in_the_pure_crystal": 2.6}, "2 THz": {"by_the_defects": 20, "by_their_mass_alone": 0.48, "by_their_bonds_alone": 16, "in_the_pure_crystal": 4.0}, "3 THz": {"by_the_defects": 130, "by_their_mass_alone": 5.8, "by_their_bonds_alone": 130, "in_the_pure_crystal": 22}, "4 THz": {"by_the_defects": 71, "by_their_mass_alone": 3.9, "by_their_bonds_alone": 66, "in_the_pure_crystal": 33}}}, "lowest_resonance": {"frequency_THz": 2.7}, "the_guest's_neighbours": [{"to": "4 Ge", "distance_Å": 2.46, "stretching_constant_eV_per_Å2": 8.0}], "Si's_neighbours_in_the_pure_crystal": [{"to": "4 Ge", "distance_Å": 2.4, "stretching_constant_eV_per_Å2": 7.3}], "principal_stiffnesses_against_moving_that_atom_alone_eV_per_Å2": {"V": [12.2, 12.2, 12.2], "Si in the pure crystal": [13.1, 13.1, 13.1]}}, "HSE06": {"mean_conductivity_at_300_K_without_free_carriers_W_per_m_K": {"pure": 133, "1e17 per cm³": 133, "1e18 per cm³": 128, "1e19 per cm³": 103, "1e20 per cm³": 54.1, "1e21 per cm³": 21.9}, "defects_per_cm3_that_lower_it_by": {"a tenth": 3e+18, "half": 5.4e+19}, "with_1e20_defects_per_cm3": {"fall_at_300_K_percent": 59, "added_thermal_resistivity_at_300_K_m_K_per_kW": 11, "conductivity_at_300_K_with_part_of_the_scattering_W_per_m_K": {"the change of mass alone": 118, "the change of the bonds alone": 56.2}, "other_conductivities_W_per_m_K": {"at 200 K": {"pure": 203, "with_defects": 77.2}, "at 400 K": {"pure": 99.5, "with_defects": 43.4}, "at 600 K": {"pure": 64.4, "with_defects": 32.2}, "with boundaries that limit free paths to 20 nm, at 300 K": {"pure": 10.7, "with_defects": 7.7}, "with boundaries that limit free paths to 100 nm, at 300 K": {"pure": 30.5, "with_defects": 15.6}, "with boundaries that limit free paths to 1000 nm, at 300 K": {"pure": 75.5, "with_defects": 28.7}}, "below_which_half_of_the_heat_is_carried_by_relaxation_times_at_300_K": {"frequency_THz": {"pure": 2.2}, "free_path_nm": {"pure": 810}}, "mean_scattering_rates_of_phonons_at_300_K_per_ns": {"0.5 THz": {"by_the_defects": 0.029, "by_their_mass_alone": 0.00094, "by_their_bonds_alone": 0.028, "in_the_pure_crystal": 0.68}, "1 THz": {"by_the_defects": 0.52, "by_their_mass_alone": 0.016, "by_their_bonds_alone": 0.49, "in_the_pure_crystal": 1.9}, "1.5 THz": {"by_the_defects": 3.5, "by_their_mass_alone": 0.1, "by_their_bonds_alone": 3.2, "in_the_pure_crystal": 2.6}, "2 THz": {"by_the_defects": 23, "by_their_mass_alone": 0.46, "by_their_bonds_alone": 18, "in_the_pure_crystal": 3.8}, "3 THz": {"by_the_defects": 140, "by_their_mass_alone": 5.9, "by_their_bonds_alone": 140, "in_the_pure_crystal": 22}, "4 THz": {"by_the_defects": 74, "by_their_mass_alone": 4.0, "by_their_bonds_alone": 69, "in_the_pure_crystal": 30}}}, "lowest_resonance": {"frequency_THz": 2.5}, "the_guest's_neighbours": [{"to": "4 Ge", "distance_Å": 2.46, "stretching_constant_eV_per_Å2": 8.2}], "Si's_neighbours_in_the_pure_crystal": [{"to": "4 Ge", "distance_Å": 2.4, "stretching_constant_eV_per_Å2": 7.7}], "principal_stiffnesses_against_moving_that_atom_alone_eV_per_Å2": {"V": [12.1, 12.1, 12.1], "Si in the pure crystal": [13.5, 13.5, 13.5]}}, "PBEsol": {"mean_conductivity_at_300_K_without_free_carriers_W_per_m_K": {"pure": 107, "1e17 per cm³": 107, "1e18 per cm³": 103, "1e19 per cm³": 82.5, "1e20 per cm³": 45.0, "1e21 per cm³": 18.9}, "defects_per_cm3_that_lower_it_by": {"a tenth": 2.9e+18, "half": 5.8e+19}, "with_1e20_defects_per_cm3": {"fall_at_300_K_percent": 58, "added_thermal_resistivity_at_300_K_m_K_per_kW": 13, "conductivity_at_300_K_with_part_of_the_scattering_W_per_m_K": {"the change of mass alone": 96.7, "the change of the bonds alone": 46.3}, "other_conductivities_W_per_m_K": {"at 200 K": {"pure": 168, "with_defects": 64.2}, "at 400 K": {"pure": 77.5, "with_defects": 35.7}, "at 600 K": {"pure": 48.1, "with_defects": 25.9}, "with boundaries that limit free paths to 20 nm, at 300 K": {"pure": 9.7, "with_defects": 6.93}, "with boundaries that limit free paths to 100 nm, at 300 K": {"pure": 26.1, "with_defects": 13.6}, "with boundaries that limit free paths to 1000 nm, at 300 K": {"pure": 61.0, "with_defects": 24.2}}, "below_which_half_of_the_heat_is_carried_by_relaxation_times_at_300_K": {"frequency_THz": {"pure": 1.9}, "free_path_nm": {"pure": 840}}, "mean_scattering_rates_of_phonons_at_300_K_per_ns": {"0.5 THz": {"by_the_defects": 0.043, "by_their_mass_alone": 0.0012, "by_their_bonds_alone": 0.041, "in_the_pure_crystal": 0.9}, "1 THz": {"by_the_defects": 0.82, "by_their_mass_alone": 0.022, "by_their_bonds_alone": 0.78, "in_the_pure_crystal": 2.1}, "1.5 THz": {"by_the_defects": 6.7, "by_their_mass_alone": 0.14, "by_their_bonds_alone": 6.2, "in_the_pure_crystal": 2.7}, "2 THz": {"by_the_defects": 120, "by_their_mass_alone": 0.93, "by_their_bonds_alone": 79, "in_the_pure_crystal": 7.5}, "3 THz": {"by_the_defects": 90, "by_their_mass_alone": 6.2, "by_their_bonds_alone": 89, "in_the_pure_crystal": 34}, "4 THz": {"by_the_defects": 74, "by_their_mass_alone": 3.8, "by_their_bonds_alone": 71, "in_the_pure_crystal": 35}}}, "lowest_resonance": {"frequency_THz": 2.1}, "the_guest's_neighbours": [{"to": "4 Ge", "distance_Å": 2.43, "stretching_constant_eV_per_Å2": 8.1}], "Si's_neighbours_in_the_pure_crystal": [{"to": "4 Ge", "distance_Å": 2.41, "stretching_constant_eV_per_Å2": 7.2}], "principal_stiffnesses_against_moving_that_atom_alone_eV_per_Å2": {"V": [11.9, 11.9, 11.9], "Si in the pure crystal": [12.3, 12.3, 12.3]}}}, "agreement": "At 300 K, 1e20 of these defects per cm³ lower the mean conductivity by 59% in r²SCAN, 59% in HSE06 and 58% in PBEsol. So the methods agree closely on the added resistivity, whose largest value is 1.17 times the smallest. Beside that of the Si that it replaces, the guest's mean stiffness is 7% lower in r²SCAN, 10% lower in HSE06 and 4% lower in PBEsol. In every method the change of the bonds alone scatters more than that of mass. The lowest resonance is at 2.7 THz in r²SCAN, 2.5 THz in HSE06 and 2.1 THz in PBEsol.", "structure": {"host": {"cell_in_Å": {"r²SCAN": {"a": 5.553}, "HSE06": {"a": 5.546}, "PBEsol": {"a": 5.56}}, "sites_in_r²SCAN": [["Ge", "4a", 0.0, 0.0, 0.0], ["Si", "4c", 0.25, 0.25, 0.25]], "starting_structure": "a calculated one from the Materials Project"}, "the_guest's_place_in_r²SCAN_as_fractions_of_the_cell": [0.25, 0.25, 0.25], "nearby_atoms_in_r²SCAN_in_Å_from_the_guest_with_x_along_a_and_y_in_the_plane_of_a_and_b": [["V", 0.0, 0.0, 0.0], ["Ge", -1.42, -1.42, -1.42], ["Ge", 1.42, 1.42, -1.42], ["Ge", 1.42, -1.42, 1.42], ["Ge", -1.42, 1.42, 1.42], ["Si", 2.79, 2.79, -0.02], ["Si", -2.79, -2.79, -0.02], ["Si", -2.79, -0.02, -2.79], ["Si", 0.02, 2.79, -2.79], ["Si", 2.79, -0.02, 2.79], ["Si", 0.02, -2.79, 2.79], ["Si", 2.79, -2.79, 0.02], ["Si", -0.02, -2.79, -2.79], ["Si", 2.79, 0.02, -2.79], ["Si", -2.79, 2.79, 0.02], ["Si", -2.79, 0.02, 2.79], ["Si", -0.02, 2.79, 2.79]]}, "notes": {"on all the methods": ["These values are for this defect alone, spread at random, with no clusters or precipitates. The higher concentrations may be far more than the crystal can dissolve.", "A charged defect comes with free carriers or with other defects that balance its charge, and their own scattering is left out, as is any heat that carriers conduct. For a shallow dopant, the free carriers can scatter more than the dopant does.", "Scattering by the defect's spin, or by its hopping between equivalent distortions, is left out.", "Spin–orbit coupling is left out.", "In r²SCAN, the added resistivity at 1e20 per cm³ changes by 1.3% without the finest mesh of wavevectors, by relaxation times, and by 8% if the second neighbours' own force constants come from the strain alone.", "In the small supercell, one k-point leaves a force of up to 0.13 eV/Å in r²SCAN on the structure that was relaxed with several. So the defect feels its periodic images strongly there, and the other methods' differences from r²SCAN are less sure.", "The real material's atoms are disordered, which scatters phonons strongly. This ordered model conducts much better, so a defect lowers its conductivity by a larger share.", "The pure crystal's own force constants and scattering rates were calculated once beforehand, in 105 core-hours, which the runs below leave out.", "VASP prints its BRMIX warning once in a charged cell's first, rough run, since that starts from neutral atoms' density. That one is harmless."], "on r²SCAN": ["Left free, it lost some of the symmetry of r²SCAN's structure in the small supercell, but gained under 1 meV by that. The single k-point lacks that symmetry too and is the likely cause, so it was relaxed again with the symmetry held, and that is the structure used."], "on PBEsol": ["Left free, it lost some of the symmetry of r²SCAN's structure in the small supercell, but gained under 1 meV by that. The single k-point lacks that symmetry too and is the likely cause, so it was relaxed again with the symmetry held, and that is the structure used."]}, "run_times": ["r²SCAN relaxation in VASP, 3 runs (64 to 216 atoms): 436 to 1,958 s each on 32 vCPUs (AMD EPYC, Intel Xeon).", "r²SCAN relaxation in VASP (64 atoms): 118 s on 16 vCPUs (Intel Xeon).", "r²SCAN force constants in VASP (64 atoms): 2,150 s on 16 vCPUs (Intel Xeon).", "the change in the force constants, and the supercell's stability, 4 runs: 2 to 3 s each on 4 vCPUs (AMD EPYC, Intel Xeon).", "r²SCAN force constants in VASP, 2 runs (216 atoms): 4,687 to 4,914 s each on 32 vCPUs (AMD EPYC, Intel Xeon).", "the change in the force constants, matched between the supercells, 3 runs: 1 to 2 s each on 4 vCPUs (Intel Xeon).", "the T-matrix, and the Boltzmann equation in phono3py, 3 runs: 413 to 506 s each on 16 vCPUs (AMD EPYC).", "the scattering's phase shifts, for any resonances, 3 runs: 78 to 100 s each on 16 vCPUs (AMD EPYC, Intel Xeon).", "HSE06 relaxation in VASP (64 atoms): 712 s on 16 vCPUs (Intel Xeon).", "HSE06 single point, with the orbitals' phases, in VASP (64 atoms): 388 s on 16 vCPUs (Intel Xeon).", "HSE06 force constants in VASP, 2 runs (64 atoms): 1,593 to 1,854 s each on 16 vCPUs (AMD EPYC, Intel Xeon).", "PBEsol relaxation in VASP, 2 runs (64 atoms): 88 to 148 s each on 16 vCPUs (AMD EPYC, Intel Xeon).", "PBEsol force constants in VASP (64 atoms): 472 s on 16 vCPUs (AMD EPYC)."]}